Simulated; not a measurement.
{"formula": "Li3Fe2(PO4)2F2", "space_group": "P-1", "property": "relaxed structure and formation energy", "method": {"name": "r²SCAN+U (U = 2.5 eV on Fe)", "program": "dft", "known_error": "On oxides and halides with a U in our tests, it missed measured formation enthalpies by 0.03 eV per atom and volumes by 1% on average. Its competing phases and elements may have used any of our builds. Put on one zero, their energies agreed within 0.13 meV per atom in nine of ten, but about one magnetic run in fifty ended in another state."}, "notes": ["A learned potential took the relaxation's first steps, and DFT finished it. No distortion of lower symmetry was looked for, except any that an order of spins or orbitals brings, so the crystal may be unstable against one.", "The hull is built from a list of measured and predicted phases of these elements, in the same method. Most of those were relaxed by a learned potential and then loosely by DFT, which in a few left the potential's cell as it was.", "The energies of the metals with a U, and of O₂, F₂ and Cl₂, each have a shift that is fitted to measured formation enthalpies.", "In our tests on fluorides of Cr and Co, the method favoured the metal's higher valence by about 0.2 eV per metal atom, which bears on the energy above the hull.", "A label such as Li1 counts that element's sites, in the structure's order.", "The formation energy is relative to bcc Li, Fe's fitted energy, black P (measured enthalpies usually start from red P or else from white P, which lies higher), O₂'s fitted energy and F₂'s fitted energy.", "Our list of phases has no other structure of this formula, so none was compared.", "The relaxed crystal is itself among the listed phases, one from the Materials Project.", "Its gap is called direct or indirect in the zone of the magnetic cell, which is twice as large as the crystal's primitive cell and folds its bands.", "In our tests on oxides, the gap in r²SCAN with a U missed measured ones by 0.5 eV on average, and was about as often too wide as too narrow.", "r²SCAN+U can choose the wrong magnetic order, or give one to a crystal that really has none."], "caution": "Some of these results are doubtful; see the notes after them.", "values": {"formation_energy_eV_per_atom": -2.475, "energy_above_hull_meV_per_atom": 29, "band_gap_eV": 0.72, "gap_is_direct": false, "least_direct_gap_eV": 0.74, "density_g_per_cm3": 3.38, "volume_Å3_per_atom": 10.41, "magnetic_order": "antiferromagnetic", "kind_of_order_is_decided_in_this_method": false, "net_moment_μB_per_formula_unit": 0.0, "dimensions_of_bonding": 3, "is_polar": false, "nearest_neighbours_Å": {"P–O": 1.52, "Li–F": 1.89, "Fe–O": 1.95}, "neighbours": {"Li1": "2 F at 1.99 Å and 4 O (2 at 2.00 and 2 at 2.26 Å) [LiF₂O₄ octahedron, uneven bonds, angles 84 to 96°]", "Li2": "1 F at 1.89 Å and 4 O (1 at 1.99, 1 at 2.07 and 2 at 2.10 Å)", "Fe1": "4 O (2 at 2.07 and 2 at 2.08 Å) and 2 F at 2.11 Å [FeO₄F₂ octahedron, angles 82 to 98°]", "Fe2": "4 O (2 at 1.95 and 2 at 2.05 Å) and 2 F at 1.99 Å [FeO₄F₂ octahedron, angles 83 to 97°]", "P": "4 O at 1.52 to 1.57 Å", "O1 and O3": "1 P at 1.52 to 1.56 Å, 1 Fe at 1.95 to 2.07 Å and 1 Li at 1.99 to 2.00 Å", "O2 and O4": "1 P at 1.54 to 1.57 Å, 2 Li at 2.07 to 2.26 Å and 1 Fe at 2.05 to 2.08 Å", "F": "2 Li at 1.89 and 1.99 Å and 2 Fe at 1.99 and 2.11 Å"}, "shortest_distances_of_other_pairs_Å": {"Li–Fe": 2.57, "Li–Li": 2.64, "Fe–Fe": 3.64}, "lowest_mixture_of_other_formulas": [{"formula": "LiFe(PO4)F", "space_group": "P-1", "share_of_atoms": 0.471, "formation_energy_eV_per_atom": -2.458, "structure_is_from": "the Materials Project"}, {"formula": "LiFePO4", "space_group": "Pnma", "share_of_atoms": 0.412, "formation_energy_eV_per_atom": -2.363, "structure_is_from": "the Materials Project"}, {"formula": "LiF", "space_group": "Fm-3m", "share_of_atoms": 0.118, "formation_energy_eV_per_atom": -3.182, "structure_is_from": "the Materials Project"}], "energy_above_that_mixture_meV_per_atom": 29}, "structure": {"cell": {"a": 5.15, "b": 5.325, "c": 7.284, "alpha": 106.83, "beta": 107.73, "gamma": 97.35}, "sites": [["Li", "1a", 0, 0, 0], ["Li", "2i", 0.2515, 0.4123, 0.3476], ["Fe", "1d", 0.5, 0, 0], ["Fe", "1f", 0.5, 0, 0.5], ["P", "2i", 0.1638, 0.364, 0.7408], ["O", "2i", 0.136, 0.759, 0.4251], ["O", "2i", 0.1653, 0.6623, 0.8381], ["O", "2i", 0.2237, 0.2215, 0.8964], ["O", "2i", 0.3772, 0.3401, 0.6263], ["F", "2i", 0.3477, 0.0827, 0.2443]], "relaxed_in": "r²SCAN+U (U = 2.5 eV on Fe)", "before_relaxation": {"source": "a calculated one from the Materials Project", "space_group": "P-1", "cell": {"a": 5.212, "b": 5.395, "c": 7.415, "alpha": 106.71, "beta": 107.73, "gamma": 97.15}, "sites": [["Li", "1a", 0, 0, 0], ["Li", "2i", 0.253, 0.4138, 0.3461], ["Fe", "1d", 0.5, 0, 0], ["Fe", "1f", 0.5, 0, 0.5], ["P", "2i", 0.1624, 0.3605, 0.7399], ["O", "2i", 0.1379, 0.7589, 0.4216], ["O", "2i", 0.1667, 0.6571, 0.8379], ["O", "2i", 0.2237, 0.2152, 0.8923], ["O", "2i", 0.372, 0.3351, 0.6234], ["F", "2i", 0.3515, 0.0833, 0.2444]]}}, "notes_on_the_results": {"notes": ["Through its 4 O and 2 F, Li1 shares faces with 2 Fe, edges with 2 Li, and corners with 2 Fe and 4 P. Through its 4 O and 1 F, Li2 shares edges with 2 Li, 2 Fe and 1 P, and corners with 2 Fe and 2 P. Through its 4 O and 2 F, Fe1 shares faces with 2 Li, and corners with 4 Li, 2 Fe (Fe–F–Fe 125°) and 4 P. Through its 4 O and 2 F, Fe2 shares edges with 4 Li, and corners with 2 Li, 2 Fe (Fe–F–Fe 125°) and 4 P. Through its 4 O, P shares an edge with 1 Li, and corners with 4 Li and 4 Fe.", "The magnetic order is undecided, since the lowest states are too close to rank with confidence.", "The gap depends on the order: in r²SCAN+U and on the same k-points, another state, with a net moment of 1.0 μB per formula unit, has a gap that is 0.07 eV narrower.", "Occupations of the d shells' natural orbitals, out of 1 for each spin, with U = 2.5 eV on Fe: Fe1, majority 1.00 × 3, 0.99 × 2 and minority 0.99, 0.11, 0.07, 0.03 × 2; Fe2, majority 1.00 × 3, 0.99 × 2 and minority 0.24, 0.20, 0.11, 0.09, 0.07.", "The electrons with a U may settle in several states, and this is the lowest that a search found in this cell."]}, "run_times": {"relaxation_and_ground_state": ["The learned potential PET-OMat, first guess at the structure, which DFT may not use (17 atoms): 12 s on 4 vCPUs (Intel Xeon).", "r²SCAN+U single point, 28 runs: from 9 s (34 atoms, 3×3×3 k-mesh, spin-polarised, light settings) to 52 s (17 atoms, 320 k-points, spin-polarised) on 16 vCPUs (Intel Xeon), summing to 10 min.", "r²SCAN+U search for the lowest filling of the orbitals, 2 runs (spin-polarised, light settings): 27 s (34 atoms, 8 k-points) and 61 s (17 atoms, 18 k-points) on 4 vCPUs (AMD EPYC).", "r²SCAN+U relaxation, 3 runs (spin-polarised): from 40 s (34 atoms, 60 k-points, 6 steps) to 68 s (17 atoms, 120 k-points, 6 steps) on 16 vCPUs (Intel Xeon), summing to 2.6 min.", "r²SCAN+U single point with band energies, 2 runs (34 atoms, 120 k-points, spin-polarised): 39 s (bands at 53 k-points) and 66 s (bands at 204 k-points) on 16 vCPUs (Intel Xeon).", "Together these used 4.1 vCPU-hours."]}}